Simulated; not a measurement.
{"formula": "Ag3Cr2O8", "space_group": "Cmce", "property": "phonon spectrum", "method": {"name": "harmonic phonons by finite displacements in r²SCAN", "program": "Our DFT code for the forces and phonopy 4.13 for the interpolation, with our own scripts for the force constants and sums", "known_error": "In our tests of r²SCAN, 11 of 136 crystals with a measured structure had an imaginary mode, and in 7 crystals whose lowest mode was at 20i to 73i cm⁻¹, VASP's lay within 9 cm⁻¹ of it."}, "notes": ["The force constants are from frozen waves at 6 distinct wavevectors, on a superlattice that is at least 13 Å across. The softest waves were calculated again with more k-points.", "The electrons are smeared by 0.15 eV, which weakens any anomaly that comes from the Fermi surface.", "The zone's boundary is listed only where a wave doubles the cell.", "The k-points can move a metal's low modes far: in our tests a denser mesh raised one by half in one metal, and made a large imaginary one real in another.", "The spectrum is that of this magnetic state, and weak moments that the real metal lacks could hide an instability.", "The dispersion's lines are in the reciprocal axes of the conventional cell, and run from Γ up to the wave that doubles the primitive cell. A point with * is interpolated, which is least sure for the lowest branches, and can make a real mode imaginary.", "A negative frequency is an imaginary one.", "Wavevectors q are in the reciprocal axes of the conventional cell. After ≡ comes the shortest equivalent one.", "The remaining notes are on the crystal's structure and ground state.", "Without a U, r²SCAN can turn an insulating oxide or halide with moments into a metal.", "r²SCAN can give a metal moments that are too large, or that the real one lacks, and can choose the wrong order."], "caution": "Some of these results are doubtful; see the notes after them.", "values": {"has_imaginary_modes": true, "most_imaginary_frequency_cm-1": -46, "most_imaginary_at": "q = (1, 0, 0) ≡ (0, 1, 0)", "highest_frequency_cm-1": 862, "optical_frequencies_at_gamma_cm-1": [43, 52, 61, 62, 63, 63, 68, 69, 70, 72, 79, 92, 92, 97, 99, 109, 112, 118, 121, 130, 131, 133, 140, 151, 154, 158, 165, 165, 172, 173, 181, 182, 199, 208, 217, 220, 233, 244, 255, 310, 332, 332, 332, 335, 338, 339, 344, 346, 349, 369, 371, 378, 382, 389, 392, 393, 402, 404, 405, 757, 771, 777, 778, 780, 791, 816, 819, 824, 830, 839, 842, 844, 847, 856, 862], "frequencies_at_zone_boundary_cm-1": {"q = (1, 0, 0) ≡ (0, 1, 0)": [-46, -42, -38, 43, 46, 48, 57, 59, 66, 68, 72, 74, 77, 85, 85, 101, 106, 108, 110, 110, 110, 112, 120, 123, 125, 128, 147, 148, 151, 155, 157, 158, 182, 187, 191, 196, 200, 213, 219, 230, 231, 235, 326, 329, 340, 344, 344, 346, 350, 354, 358, 358, 366, 373, 374, 384, 387, 388, 391, 395, 400, 403, 735, 742, 750, 772, 785, 799, 818, 825, 826, 830, 837, 844, 845, 848, 856, 861], "q = (1, 0, 1/2) ≡ (0, 1, 1/2)": [-31, -31, 19, 19, 48, 48, 54, 54, 66, 66, 71, 71, 81, 81, 89, 89, 91, 91, 111, 111, 118, 118, 124, 124, 126, 126, 148, 148, 166, 166, 168, 168, 179, 179, 182, 182, 196, 196, 229, 229, 247, 247, 326, 326, 338, 338, 345, 345, 351, 351, 357, 357, 363, 363, 374, 374, 382, 382, 392, 392, 418, 418, 735, 735, 757, 757, 792, 792, 814, 814, 838, 838, 842, 842, 846, 846, 859, 859], "q = (1/2, 1/2, 1/2)": [26, 26, 41, 41, 47, 47, 57, 57, 64, 64, 74, 74, 87, 87, 91, 91, 98, 98, 101, 101, 120, 120, 131, 131, 148, 148, 149, 149, 154, 154, 161, 161, 178, 178, 197, 197, 202, 202, 239, 239, 243, 243, 327, 327, 331, 331, 341, 341, 347, 347, 353, 353, 365, 365, 368, 368, 384, 384, 404, 404, 406, 406, 756, 756, 790, 790, 798, 798, 805, 805, 828, 828, 840, 840, 846, 846, 852, 852], "q = (0, 0, 1/2)": [27, 27, 34, 34, 54, 54, 60, 60, 63, 63, 77, 77, 77, 77, 91, 91, 94, 94, 101, 101, 127, 127, 129, 129, 145, 145, 151, 151, 166, 166, 171, 171, 177, 177, 188, 188, 200, 200, 228, 228, 257, 257, 315, 315, 328, 328, 340, 340, 346, 346, 349, 349, 371, 371, 372, 372, 382, 382, 390, 390, 422, 422, 757, 757, 759, 759, 800, 800, 812, 812, 838, 838, 839, 839, 845, 845, 860, 860], "q = (1/2, 1/2, 0)": [30, 30, 45, 45, 47, 47, 62, 62, 67, 67, 71, 71, 81, 81, 86, 86, 94, 94, 106, 106, 112, 112, 137, 137, 143, 143, 150, 150, 153, 153, 167, 167, 174, 174, 194, 194, 202, 202, 235, 235, 239, 239, 329, 329, 334, 334, 341, 341, 348, 348, 357, 357, 374, 374, 378, 378, 380, 380, 400, 400, 404, 404, 765, 765, 771, 771, 790, 790, 810, 810, 834, 834, 843, 843, 848, 848, 852, 852]}, "dispersion_cm-1": {"(ζ, 0, 0)": {"ζ = 0": [0, 0, 0, 43, 52, 61, 62, 63, 63, 68, 69, 70, 72, 79, 92, 92, 97, 99, 109, 112, 118, 121, 130, 131, 133, 140, 151, 154, 158, 165, 165, 172, 173, 181, 183, 199, 208, 217, 220, 233, 244, 255, 310, 332, 332, 332, 335, 338, 339, 344, 346, 349, 369, 371, 378, 382, 389, 392, 393, 402, 404, 405, 757, 771, 777, 778, 780, 791, 816, 819, 824, 830, 839, 842, 844, 847, 856, 862], "ζ = 1/2*": [-22, 32, 46, 46, 47, 50, 58, 64, 64, 67, 70, 72, 73, 78, 85, 91, 95, 106, 109, 112, 114, 118, 124, 134, 138, 140, 146, 148, 154, 155, 167, 169, 179, 181, 191, 196, 202, 203, 230, 235, 240, 240, 326, 330, 334, 337, 342, 344, 346, 347, 353, 358, 372, 374, 378, 379, 380, 381, 400, 401, 402, 406, 761, 763, 772, 780, 786, 788, 808, 814, 832, 839, 841, 842, 846, 848, 850, 853], "ζ = 1": [-46, -42, -38, 43, 46, 48, 57, 59, 66, 68, 72, 74, 77, 85, 85, 101, 106, 108, 110, 110, 110, 112, 120, 123, 125, 128, 147, 148, 151, 155, 157, 158, 182, 187, 191, 196, 200, 213, 219, 230, 231, 235, 326, 329, 340, 344, 344, 346, 350, 354, 358, 358, 366, 373, 374, 384, 387, 388, 391, 395, 400, 403, 735, 742, 750, 772, 785, 799, 818, 825, 826, 830, 837, 844, 845, 848, 856, 861]}, "(0, ζ, 0)": {"ζ = 0": [0, 0, 0, 43, 52, 61, 62, 63, 63, 68, 69, 70, 72, 79, 92, 92, 97, 99, 109, 112, 118, 121, 130, 131, 133, 140, 151, 154, 158, 165, 165, 172, 173, 181, 183, 199, 208, 217, 220, 233, 244, 255, 310, 332, 332, 332, 335, 338, 339, 344, 346, 349, 369, 371, 378, 382, 389, 392, 393, 402, 404, 405, 757, 771, 777, 778, 780, 791, 816, 819, 824, 830, 839, 842, 844, 847, 856, 862], "ζ = 1/2*": [-32, 17, 46, 47, 48, 49, 52, 65, 67, 67, 67, 71, 78, 82, 86, 88, 90, 102, 106, 111, 113, 123, 127, 127, 137, 143, 148, 151, 153, 155, 160, 164, 180, 181, 184, 194, 203, 216, 220, 231, 238, 244, 321, 328, 337, 338, 338, 342, 345, 352, 352, 354, 367, 370, 375, 383, 390, 390, 390, 399, 402, 404, 748, 753, 768, 776, 780, 795, 813, 818, 827, 832, 839, 842, 845, 849, 856, 862], "ζ = 1": [-46, -42, -38, 43, 46, 48, 57, 59, 66, 68, 72, 74, 77, 85, 85, 101, 106, 108, 110, 110, 110, 112, 120, 123, 125, 128, 147, 148, 151, 155, 157, 158, 182, 187, 191, 196, 200, 213, 219, 230, 231, 235, 326, 329, 340, 344, 344, 346, 350, 354, 358, 358, 366, 373, 374, 384, 387, 388, 391, 395, 400, 403, 735, 742, 750, 772, 785, 799, 818, 825, 826, 830, 837, 844, 845, 848, 856, 861]}, "(0, 0, ζ)": {"ζ = 0": [0, 0, 0, 43, 52, 61, 62, 63, 63, 68, 69, 70, 72, 79, 92, 92, 97, 99, 109, 112, 118, 121, 130, 131, 133, 140, 151, 154, 158, 165, 165, 172, 173, 181, 183, 199, 208, 217, 220, 233, 244, 255, 310, 332, 332, 332, 335, 338, 339, 344, 346, 349, 369, 371, 378, 382, 389, 392, 393, 402, 404, 405, 757, 771, 777, 778, 780, 791, 816, 819, 824, 830, 839, 842, 844, 847, 856, 862], "ζ = 1/4*": [15, 18, 37, 41, 49, 57, 59, 60, 63, 63, 72, 73, 78, 79, 85, 91, 93, 103, 104, 106, 123, 127, 130, 131, 136, 143, 151, 152, 153, 166, 167, 171, 175, 183, 191, 200, 200, 208, 217, 234, 251, 256, 312, 323, 330, 330, 338, 340, 340, 344, 344, 358, 364, 373, 378, 380, 380, 381, 389, 400, 415, 416, 757, 764, 766, 766, 789, 803, 809, 820, 829, 834, 839, 842, 844, 846, 858, 862], "ζ = 1/2": [27, 27, 34, 34, 54, 54, 60, 60, 63, 63, 77, 77, 77, 77, 91, 91, 94, 94, 101, 101, 127, 127, 129, 129, 145, 145, 151, 151, 166, 166, 171, 171, 177, 177, 188, 188, 200, 200, 228, 228, 257, 257, 315, 315, 328, 328, 340, 340, 346, 346, 349, 349, 371, 371, 372, 372, 382, 382, 390, 390, 422, 422, 757, 757, 759, 759, 800, 800, 812, 812, 838, 838, 839, 839, 845, 845, 860, 860]}}, "density_of_states": {"bin_width_cm-1": 50, "percent_of_modes": [5, 16, 13, 12, 7, 0, 10, 12, 3, 0, 0, 0, 0, 0, 1, 7, 10, 3], "percent_imaginary": 1.1}, "mean_frequency_cm-1": null, "zero_point_energy_meV_per_atom": null, "vibrational_entropy_J_per_K_mol_atoms": null, "isochoric_heat_capacity_J_per_K_mol_atoms": null}, "structure": {"cell": {"a": 6.709, "b": 12.321, "c": 8.462}, "sites": [["Ag", "4a", 0, 0, 0], ["Ag", "8e", 0.25, 0.1289, 0.25], ["Cr", "8f", 0, 0.1288, 0.614], ["O", "8f", 0, 0.0222, 0.7357], ["O", "8f", 0, 0.2423, 0.7163], ["O", "16g", 0.203, 0.1238, 0.5038]], "relaxed_in": "r²SCAN", "starting_structure": "a calculated one from the Alexandria database"}, "ground_state": {"method": "r²SCAN", "program": "our DFT code", "energy_above_hull_meV_per_atom": 23, "magnetic_order": "ferromagnetic", "kind_of_order_is_decided_in_this_method": false}, "notes_on_the_results": {"notes": ["There are imaginary modes at 2 of the 6 wavevectors that were calculated. The lowest calculated mode is 46i cm⁻¹ at the zone-boundary point q = (1, 0, 0) ≡ (0, 1, 0). It has 43% of its kinetic energy on O, 29% on Ag and 28% on Cr. O moves furthest. So in r²SCAN the crystal would distort at 0 K, but that functional can invent such a mode in a magnetic metal. In our test it gave a stable ferromagnet (hcp Co) a mode of about 250i cm⁻¹ in two codes, where PBEsol has a real one at 266 cm⁻¹.", "The sums over the modes don't count as values, since they need every mode to be real. With every imaginary mode, which is 1.1% of all, taken as a real one of the same size, the sums over the zone give a mean frequency of 326 cm⁻¹, a zero-point energy of 60.7 meV per atom, and at 298 K an entropy of 26.9 and a heat capacity of 19.6 J/(K·mol of atoms). The lowest gap in the spectrum runs from 257 to 310 cm⁻¹.", "It's calculated as a metal, without LO–TO splitting, so if the real crystal has a gap, the top of each band of modes may be too low.", "The forces are those of its calculated ferromagnetic order at 0 K.", "The remaining notes are on the crystal's structure and ground state.", "The magnetic order is undecided, since the lowest states are too close to rank with confidence.", "The ground state's Fermi level lies about 0.5 eV below a gap of about 1.2 eV, with 2 holes between them for every 26 atoms."]}, "run_times": {"this_property": ["Our DFT code, r²SCAN single point, 184 runs (spin-polarised): from 61 s (26 atoms, 128 k-points) to 19 min (52 atoms, 128 k-points) on 16 vCPUs, summing to 19 h.", "phonopy, phonon spectrum and thermal properties from given force constants (26 atoms): 3 s on 4 vCPUs (AMD EPYC).", "phonopy, phonon density of states from given force constants (26 atoms): 2 s on 4 vCPUs (AMD EPYC).", "phonopy, phonon dispersion from given force constants (26 atoms): 2 s on 4 vCPUs (AMD EPYC).", "Together these used 306 vCPU-hours."]}}